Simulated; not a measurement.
{"formula": "In4SnBi4", "space_group": "I4/m", "property": "orbital make-up of the electronic states", "method": {"name": "r²SCAN+rVV10, with Löwdin's projections of the states", "program": "our DFT code", "known_error": "In our tests on 61 crystals, our DFT code and VASP agreed within 0.05 eV on a centre and 1 point on a share nine times in ten, but another choice of orbitals often changes a share by 10 to 60% of itself, and typically moves a centre by 0.1 eV, or by 0.3 for an early metal's d and 0.7 for a metal's p."}, "notes": ["Our DFT code projects the states on free atoms' orbitals, made orthogonal by Löwdin's method, and our own script averages over energy, so counts and shares are approximate.", "A shell's centre is the mean energy of the middle 80% of its filled states, over all its element's atoms, and its marks are the means around their 10% and 90% points. Its count includes its share of the bonds, so a formally empty shell has one too.", "Energies are from the Fermi level, and states are counted down to −17 eV. A shell may have gaps between its marks, so its centre is a mean and needn't be a level. Weight in a distant band can pull a mark far out, and the centre too.", "Densities of states are of both spins, and are converged to about 5%, except beside narrow peaks and in dips. Those at the Fermi level are averaged over about 0.1 eV, so beside a steep edge they take in its tail.", "The rest of the states lies in shells that aren't named, such as most elements' outer s, or in no orbital, as between the atoms.", "These states are calculated without spin–orbit coupling, which would split Bi 6p, In 5p and Sn 5p."], "caution": "The crystal's structure or ground state is in some doubt; see the notes after the results.", "structure": {"cell": {"a": 10.887, "c": 4.357}, "sites": [["In", "8h", 0.3313, 0.3488, 0], ["Sn", "2a", 0, 0, 0], ["Bi", "8h", 0.0408, 0.3237, 0]], "relaxed_in": "r²SCAN+rVV10", "starting_structure": "a calculated one from the Alexandria database"}, "values": {"filled_shells": {"In 5s": {"electrons_per_atom": 1.4, "centre_eV": -4.55, "lower_mark_eV": -8.0, "upper_mark_eV": -1.0}, "In 5p": {"electrons_per_atom": 1.7, "centre_eV": null, "lower_mark_eV": null, "upper_mark_eV": -0.6}, "Sn 5s": {"electrons_per_atom": 1.6, "centre_eV": -6.44, "lower_mark_eV": -8.9, "upper_mark_eV": -1.5}, "Sn 5p": {"electrons_per_atom": 2.2, "centre_eV": -3.2, "lower_mark_eV": -7.6, "upper_mark_eV": -0.6}, "Bi 6s": {"electrons_per_atom": 1.8, "centre_eV": -10.69, "lower_mark_eV": -12.3, "upper_mark_eV": -4.8}, "Bi 6p": {"electrons_per_atom": 3.0, "centre_eV": -2.75, "lower_mark_eV": -6.6, "upper_mark_eV": -0.5}}, "states_at_the_fermi_level_per_eV_per_atom": 0.56, "mean_states_per_eV_per_atom_in_ranges_from_the_fermi_level": {"−1.5 to 0 eV": 0.52, "−0.3 to 0 eV": 0.56, "0 to 0.3 eV": 0.54, "0 to 1.5 eV": 0.51}, "shares_at_the_fermi_level_percent": {"Bi 6p": 53, "In 5p": 21, "In 5s": 12, "Sn 5p": 7, "Bi 6s": 3, "Sn 5s": 2, "the rest": 3}, "states_at_the_fermi_level_per_eV_per_atom_of_its_element": {"In 5s": 0.15, "In 5p": 0.27, "Sn 5s": 0.1, "Sn 5p": 0.34, "Bi 6s": 0.032, "Bi 6p": 0.67}}, "ground_state": {"method": "r²SCAN+rVV10", "program": "our DFT code", "energy_above_hull_meV_per_atom": 131, "magnetic_order": "none"}, "notes_on_the_results": {"notes": ["Part of In 5p lies far down, among the s bands, which pull its lower mark down to −11.3 eV, and can pull its centre too, which comes out at −4.10 eV, so neither is given as a value.", "Within 1.5 eV of the Fermi level the density of states, per eV and atom and averaged over about 0.1 eV, is highest (0.61) at −0.45 eV. Within 1.5 eV of the Fermi level it is lowest (0.45) at +0.60 eV.", "The remaining notes are on the crystal's structure and ground state.", "Started from a learned potential's guess instead, DFT relaxes the crystal into another form, with space group I4/m and 29.19 Å³ per atom, which is 8 meV per atom lower, and which the energy above the hull doesn't count."]}, "run_times": {"this_property": ["Our DFT code, r²SCAN+rVV10 single point with density of states (9 atoms, 9×9×9 k-mesh, 16×16×16 k-mesh for the density of states): 69 s on 16 vCPUs (AMD EPYC)."]}}